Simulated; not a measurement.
{"formula": "Ag5Co2F12", "space_group": "C2/m", "property": "orbital make-up of the electronic states", "method": {"name": "r²SCAN+U (U = 2.3 eV on Co), with Löwdin's projections of the states", "program": "our DFT code", "known_error": "In our tests on eleven compounds of Cr to Ni, VASP's U, which acts on other orbitals than our DFT code's, gave the d states 1 to 9 points more of the valence edge, in one made the lowest empty state another band's, and moved the d states' centre up by up to 0.4 eV and the anion's p down by up to 0.6 in the five where those were compared, while another choice of orbitals often changes a share by 10 to 60% of itself."}, "notes": ["Our DFT code projects the states on free atoms' orbitals, made orthogonal by Löwdin's method, and our own script averages over energy, so counts and shares are approximate.", "A shell's centre is the mean energy of the middle 80% of its filled states, over all its element's atoms, and its marks are the means around their 10% and 90% points. Its count includes its share of the bonds, so a formally empty shell has one too.", "What a shell has below the lowest energy that is counted, as in the 2s bands of N, O and F, is left out, so its count can be short.", "Energies are from the valence-band top, and states are counted down to −12 eV. A shell may have gaps between its marks, so its centre is a mean and needn't be a level. Weight in a distant band can pull a mark far out, and the centre too.", "The U lowers the filled states of the shell that it acts on and raises the empty ones, so these figures depend on its size.", "The shares of the highest filled and the lowest empty state are means over any states that are degenerate with them. Those within 0.3 eV can differ, since a flatter band nearby can outweigh that state.", "The rest of the states lies in shells that aren't named, such as most elements' outer s, or in no orbital, as between the atoms. Most metals' empty p shells aren't projected on, so their neighbours' counts and shares take in part of that weight.", "The remaining notes are on the crystal's structure and ground state.", "r²SCAN+U can choose the wrong magnetic order, or give one to a crystal that really has none."], "caution": "The crystal's structure or ground state is in some doubt; see the notes after the results.", "values": {"filled_shells": {"Ag 4d": {"electrons_per_atom": 9.8, "centre_eV": -1.44, "lower_mark_eV": -3.8, "upper_mark_eV": -0.6}, "Co 3d": {"electrons_per_atom": 6.7, "centre_eV": -6.08, "lower_mark_eV": -8.4, "upper_mark_eV": -2.7}, "F 2p": {"electrons_per_atom": 5.7, "centre_eV": -4.43, "lower_mark_eV": -6.3, "upper_mark_eV": -2.3}}, "shares_within_0.3_eV_of_the_valence_band_top_percent": {"Ag 4d": 68, "F 2p": 30, "Co 3d": 1, "the rest": 1}, "shares_within_0.3_eV_of_the_conduction_band_bottom_percent": {"Co 3d": 76, "F 2p": 15, "Ag 4d": 8, "the rest": 1}, "shares_of_the_highest_filled_state_percent": {"Ag 4d": 62, "F 2p": 37, "the rest": 1}, "shares_of_the_lowest_empty_state_percent": {"Co 3d": 77, "F 2p": 14, "Ag 4d": 9, "the rest": 1}}, "structure": {"cell": {"a": 12.495, "b": 6.1, "c": 7.482, "beta": 108.69}, "sites": [["Ag", "2a", 0, 0, 0], ["Ag", "4i", 0.2948, 0, 0.106], ["Ag", "4i", 0.3007, 0, 0.6908], ["Co", "4h", 0, 0.2487, 0.5], ["F", "4i", -0.0063, 0, 0.3292], ["F", "4i", 0.5037, 0, 0.6759], ["F", "8j", 0.1345, 0.2344, 0.0663], ["F", "8j", 0.1549, 0.2637, 0.5726]], "relaxed_in": "r²SCAN+U (U = 2.3 eV on Co)", "starting_structure": "a calculated one from the Alexandria database"}, "ground_state": {"method": "r²SCAN+U", "program": "our DFT code", "energy_above_hull_meV_per_atom": 21, "magnetic_order": "antiferromagnetic"}, "notes_on_the_results": {"notes": ["The remaining notes are on the crystal's structure and ground state.", "The electrons with a U may settle in several states, and this is the lowest that a search found in this cell.", "The crystal has moments on Ag, which has no U, and in our tests on such compounds so narrow a gap in r²SCAN+U was typically a seventh of HSE06's."]}, "run_times": {"this_property": ["Our DFT code, r²SCAN+U single point with density of states (38 atoms, 60 k-points, 360-point k-mesh for the density of states, spin-polarised): 5.1 min on 16 vCPUs (AMD EPYC)."]}}